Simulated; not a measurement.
{"formula": "Cu6Zn8Ga", "space_group": "R-3", "property": "plasma frequency and Fermi velocity", "method": {"name": "r²SCAN", "program": "The DFT code and BoltzTraP2 26.3.1", "known_error": "In our tests on 28 metals, its plasma frequencies missed the measured ones by 13% in the median and were mostly too high, most of all in the magnets Fe and FeSn, at 1.7 and 2.6 times the measured."}, "notes": ["BoltzTraP2 interpolated the bands from 3386 irreducible k-points. The sums over the Fermi surface are at 300 K, without spin–orbit coupling. The plasma frequency is Drude's, unscreened. All electrons are taken to have one mean free path λ, which isn't calculated. Correlations that make electrons heavier are left out."], "values": {"plasma_frequency_eV": 6.85, "rms_fermi_velocity_1e5_m_per_s": 8.9, "resistivity_times_mean_free_path_1e-16_ohm_m2": 10.1, "lowest_plasma_frequency_eV": 6.59, "highest_plasma_frequency_eV": 6.98, "resistivity_times_mean_free_path_along_best_axis_1e-16_ohm_m2": 10.0, "resistivity_times_mean_free_path_along_worst_axis_1e-16_ohm_m2": 10.2}, "structure": {"cell": {"a": 7.038, "c": 14.88}, "sites": [["Cu", "18f", -0.0015, 0.3321, 0.9546], ["Zn", "6c", 0, 0, 0.3306], ["Zn", "18f", 0.0011, 0.6621, 0.8777], ["Ga", "3a", 0, 0, 0]], "relaxed_in": "r²SCAN", "starting_structure": "a calculated one from the Alexandria database"}, "ground_state": {"method": "r²SCAN", "program": "dft", "energy_above_hull_meV_per_atom": 70, "magnetic_order": "none"}, "notes_on_the_results": {"notes": ["The plasma frequency is 6.98 eV in the ab plane and 6.59 along c, with a root mean square of 6.85. On their own k-mesh, these sums have 0.32 states per eV and atom at the Fermi level.", "The resistivity times λ is 10.2 × 10⁻¹⁶ Ω m² in the ab plane and 10.0 along c, with a harmonic mean of 10.1."]}, "run_times": {"this_property": ["r²SCAN single point with band energies, 13 runs (15 atoms, 6×6×6 k-mesh): from 15 s (bands at 70 k-points) to 69 s (bands at 671 k-points) on 16 vCPUs, summing to 7.2 min.", "BoltzTraP2, band interpolation and Boltzmann transport, 4 runs (15 atoms, 5 bands): from 13 s (70 irreducible k-points) to 24 s (172 irreducible k-points) on 4 vCPUs (Intel Xeon), summing to 75 s.", "BoltzTraP2, band interpolation and Boltzmann transport (15 atoms, 5 bands, 3,386 irreducible k-points): 43 s on 32 vCPUs (Intel Xeon).", "Together these used 2.4 vCPU-hours."]}}